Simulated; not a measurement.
{"formula": "Sc6BiSb2Te3", "space_group": "C2/m", "property": "Bader charges", "method": {"name": "r²SCAN+rVV10, with Bader's analysis of the density", "program": "our DFT code", "known_error": "In our tests on over 100 crystals, our DFT code's and VASP's mean charges of an element differed by 0.01 e in the median, and by about 0.3 e at most, in perchlorates, where our DFT code's match a calculation with all the electrons."}, "notes": ["A Bader charge is not an oxidation state: in a salt it's usually smaller, and in an alloy it also counts how the atoms share the space.", "Our own script averages the atoms' charges, and gives any maximum of the density on a bond between two like atoms of a non-metal or metalloid to those atoms.", "Electrons between the atoms, as in an electride, count as an atom's unless the density has a maximum there.", "The values leave out spin–orbit coupling."], "structure": {"cell": {"a": 18.155, "b": 4.157, "c": 8.327, "beta": 103.29}, "sites": [["Sc", "4i", 0.1676, 0, 0.094], ["Sc", "4i", 0.1699, 0, 0.577], ["Sc", "4i", 0.496, 0, 0.7483], ["Bi", "2a", 0, 0, 0], ["Sb", "4i", 0.333, 0, 0.666], ["Te", "2c", 0, 0, 0.5], ["Te", "4i", 0.3348, 0, 0.1663]], "relaxed_in": "r²SCAN+rVV10", "starting_structure": "a calculated one from the Alexandria database"}, "values": {"mean_charges_e": {"Sc": 1.55, "Bi": -1.58, "Sb": -1.74, "Te": -1.42}, "mean_basin_volumes_Å3": {"Sc": 12.4, "Bi": 39.2, "Sb": 38.2, "Te": 38.5}}, "ground_state": {"method": "r²SCAN+rVV10", "program": "our DFT code", "energy_above_hull_meV_per_atom": 36, "magnetic_order": "none"}, "run_times": {"this_property": ["Our DFT code, r²SCAN+rVV10 single point with Bader charges (12 atoms, 288 k-points): 30 s on 16 vCPUs (AMD EPYC)."]}}